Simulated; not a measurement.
{"film": "amorphous In–Zn oxide (In:Zn = 2:1)", "defect": "an oxygen vacancy", "method": "Plane-wave PAW DFT in VASP 6.6.1, with the potentials In_d, Ga_d_GW, Zn, O and H, at 450 eV, in a periodic amorphous cell of about 72 metal atoms, made self-consistent at the one k-point (¼, ¼, ¼). Each run begins with a rough one in PBEsol, which in a charged cell gives a BRMIX warning, as it starts from neutral atoms. Every run is a single point at a structure that r²SCAN relaxed in our DFT code, in a cell that a learned potential had quenched. A defect's structure is a minimum from a search about one site. It needn't be the lowest there, nor its charge the stable one. The cell has one defect for about 100 O, and a uniform background cancels any charge. Its O are matched to the perfect film's by the least movement, which also names any vacant site, and a distance from the defect is from the nearest of that site and its H. r²SCAN and LAK are meta-GGAs, and HSE06 is a screened hybrid. A hyperfine coupling, as ESR or ENDOR sees it, is between the cell's one unpaired electron and a nucleus, with the atoms at rest, scalar relativity and no spin–orbit coupling. It has an isotropic (Fermi contact) part and a dipolar one, and its principal values include both. The core's polarisation is included for O, and left out for the metals. The nuclear g-factors are 5.586 for ¹H, −0.758 for ¹⁷O, 1.231 for ¹¹⁵In, 1.344 for ⁶⁹Ga and 0.350 for ⁶⁷Zn, from PySCF's table. An atom's spin is that within its own sphere, so the atoms' spins add up to less than one, and H's small sphere holds only about 37% of a neutral H atom's. The spread is the share of the atoms over which the spin lies, by the participation ratio of their spins' sizes. The pattern's standard deviation is that in field of all the ESR lines together, resolved splittings included, from the couplings of all the cell's In, Ga and H, taken as those isotopes, over all directions, at a g of 2 and in a much greater field. It isn't one line's width, and where one nucleus gives most of it, ESR may see separate lines. In, Ga and Zn count as bonded to O within 2.65, 2.35 and 2.5 Å, and to H within 2.45, 2.2 and 2.25, and H to O within 1.3.", "film's_making": "The film is modelled by 8 cubic, periodic and stoichiometric cells of 168 atoms, with no surface and no hydrogen of their own. A learned potential cooled each from a melt, at 30 K/ps from 1,900 to 700 K, at no pressure. Most compositions were cooled more slowly, but those like this one then tend to crystallise. r²SCAN relaxed the cells to zero pressure, though a cube keeps a shear stress of about 1 GPa, and aged them: it put a vacancy (neutral, and +2) or a proton at each O, or a hydride beside each metal atom, relaxed, undid that and relaxed again, and kept any form that was over 0.04 eV lower with no O–O or metal–metal bond. A wider search can still find lower ones. A sputtered or ALD film isn't made so, and its structure may differ.", "known_errors": "Such a form is almost never the stable one, and many sites have none. Of about 2,100, 99% lay over the mean of the two neighbouring charges in HSE06, and a neutral H atom by 1.7 to 3.2 eV. In eight small radicals in r²SCAN, each element's largest principal values were on average within 3% of those of PySCF with all electrons. In another, whose spin lies in a p orbital of O, r²SCAN's isotropic part there was 50% too large, and HSE06's 4%. At a Zn with spin in its d shell, the core's term that is left out can exceed the isotropic coupling. In six defects' cells in r²SCAN, four k-points moved the largest isotropic coupling by at most 3%, though in three the gap closed, so a larger cell, which wasn't tried, might not hold the electron so. LAK's and HSE06's values are at r²SCAN's structure, and would differ at their own. No second code has repeated a film.", "lab_check": "Against the largest principal values at ten nuclei, of interstitial Zn in ZnSe, H in CaF₂, muonium in MgO and the radicals ZnH, GaO and InO, HSE06's median miss was 5%, with eight within 30%, which passes our bars of 15% and three quarters. r²SCAN's was 5%, and LAK's 6%. But the only Ga and In among them, in GaO and InO, were 46 and 68% too small in HSE06, 30 and 44% in r²SCAN, and 10 and 12% in LAK. We found no measured coupling of a vacancy, or in a film.", "series": "Hyperfine couplings: oxygen vacancies in amorphous In–Zn oxide (In:Zn = 2:1)", "cell": {"name": "cell 1, site 95", "atoms_with_no_defect": "In48 Zn24 O96", "side_Å": 13.05, "film's_density_g/cm³": 6.48}, "charge": "+1", "metals_about_the_vacant_site_in_the_perfect_film": "In3", "atoms_within_4_Å_of_the_defect_or_described_below,_by_their_numbers_in_this_cell,_xyz_in_Å": "the vacant site: 0.00 0.00 0.00; In 25: -1.64 1.13 -0.13; In 41: 2.12 -0.14 0.12; O 77: 1.34 -2.19 0.04; O 99: 1.82 0.40 -1.84; O 145: 1.73 0.46 2.13; O 106: -1.61 0.05 2.29; In 18: -0.63 -2.77 -0.26; O 163: -1.73 1.01 -2.27; In 3: 0.08 -0.87 3.12; O 146: 1.23 2.98 0.26; O 79: -2.55 -2.09 -0.18; O 91: -0.56 -2.71 1.96; O 73: -0.88 -2.40 -2.39; O 147: -1.71 3.21 -0.29; O 97: -3.58 0.56 0.47; In 38: 2.42 2.47 -1.40; In 24: -3.17 -1.32 1.64; In 31: 1.37 2.65 2.42; In 6: -1.71 -0.83 -3.43; O 131: 3.74 1.31 -0.09; In 2: 2.44 -2.58 -1.78; In 43: 1.86 0.26 -3.97; In 0: 3.40 -0.56 3.09", "about_this_form": ["In r²SCAN this form's highest filled level lies over the conduction edge or within 0.6 eV of it, so in a larger cell the band may take its electrons."], "electrons": "one more than O²⁻, OH⁻, H⁻ and H₂ need", "spin's_spread": {"r²SCAN": 0.068, "LAK": 0.053, "HSE06": 0.047}, "atom_with_the_most_spin_in_its_sphere": {"r²SCAN": "In 25", "LAK": "In 25", "HSE06": "In 25"}, "nuclei,_which_are_any_H_and_the_atoms_with_the_most_spin_or_contact_density": [{"nucleus": "¹¹⁵In of atom 25", "neighbours": "O at 2.08, 2.11 and 2.14 Å; nearest metal In at 3.39 Å", "from_the_defect_Å": 2.0, "in_the_perfect_film": "O at 2.05, 2.06, 2.09 and 2.12 Å; nearest metal In at 3.38 Å", "moved_from_there_Å": 0.06, "spin_in_s,_p_and_d": {"r²SCAN": "0.119 0.061 -0.001", "LAK": "0.138 0.072 -0.004", "HSE06": "0.147 0.062 0.001"}, "isotropic_coupling_MHz": {"r²SCAN": 3698, "LAK": 4058, "HSE06": 4203}, "principal_values_MHz": {"r²SCAN": [3638, 3642, 3814], "LAK": [3986, 3992, 4197], "HSE06": [4135, 4140, 4334]}}, {"nucleus": "¹⁷O of atom 163", "neighbours_(and_how_many_O_each_metal_has)": "Zn at 2.09 Å (4 O), In at 2.14 Å (3 O), In at 2.18 Å (6 O), In at 2.26 Å (6 O)", "from_the_defect_Å": 3.02, "in_the_perfect_film": "Zn at 2.07 Å (4 O), In at 2.12 Å (4 O), In at 2.17 Å (6 O), In at 2.24 Å (6 O)", "moved_from_there_Å": 0.03, "spin_in_s,_p_and_d": {"r²SCAN": "0.006 0.034 0.000", "LAK": "0.006 0.041 0.000", "HSE06": "0.007 0.036 0.000"}, "isotropic_coupling_MHz": {"r²SCAN": -49.8, "LAK": -54.4, "HSE06": -56.8}, "principal_values_MHz": {"r²SCAN": [-43.1, -43.4, -63.0], "LAK": [-47.0, -47.3, -68.8], "HSE06": [-49.5, -49.7, -71.1]}}, {"nucleus": "¹⁷O of atom 106", "neighbours_(and_how_many_O_each_metal_has)": "In at 2.10 Å (6 O), In at 2.18 Å (6 O), In at 2.23 Å (6 O)", "from_the_defect_Å": 2.8, "in_the_perfect_film": "In at 2.10 Å (6 O), In at 2.14 Å (6 O), In at 2.16 Å (6 O)", "moved_from_there_Å": 0.2, "spin_in_s,_p_and_d": {"r²SCAN": "0.007 0.030 0.000", "LAK": "0.007 0.038 0.000", "HSE06": "0.008 0.029 0.000"}, "isotropic_coupling_MHz": {"r²SCAN": -61.5, "LAK": -67.3, "HSE06": -70.7}, "principal_values_MHz": {"r²SCAN": [-55.5, -56.2, -72.8], "LAK": [-60.4, -60.7, -80.6], "HSE06": [-64.2, -64.8, -83.1]}}, {"nucleus": "¹¹⁵In of atom 41", "neighbours": "O at 2.05, 2.13, 2.18, 2.19 and 2.19 Å; nearest metal In at 3.03 Å", "from_the_defect_Å": 2.13, "in_the_perfect_film": "O at 2.11, 2.17, 2.19, 2.21, 2.23 and 2.27 Å; nearest metal In at 3.11 Å", "moved_from_there_Å": 0.06, "spin_in_s,_p_and_d": {"r²SCAN": "0.012 0.004 0.002", "LAK": "0.011 0.003 0.002", "HSE06": "0.014 0.005 0.002"}, "isotropic_coupling_MHz": {"r²SCAN": 386, "LAK": 312, "HSE06": 383}, "principal_values_MHz": {"r²SCAN": [380, 380, 398], "LAK": [305, 306, 325], "HSE06": [375, 376, 397]}}, {"nucleus": "¹¹⁵In of atom 43", "neighbours": "O at 2.12, 2.14, 2.15, 2.32, 2.40 and 2.45 Å; nearest metal Zn at 2.94 Å", "from_the_defect_Å": 4.39, "in_the_perfect_film": "O at 2.09, 2.14, 2.18, 2.34, 2.45 and 2.50 Å; nearest metal Zn at 2.95 Å", "moved_from_there_Å": 0.22, "spin_in_s,_p_and_d": {"r²SCAN": "0.005 0.001 0.000", "LAK": "0.004 0.001 0.000", "HSE06": "0.005 0.001 0.000"}, "isotropic_coupling_MHz": {"r²SCAN": 145, "LAK": 115, "HSE06": 136}, "principal_values_MHz": {"r²SCAN": [144, 144, 147], "LAK": [114, 114, 118], "HSE06": [134, 135, 138]}}, {"nucleus": "¹¹⁵In of atom 0", "neighbours": "O at 2.08, 2.08, 2.12, 2.14 and 2.18 Å; nearest metal Zn at 3.09 Å", "from_the_defect_Å": 4.63, "in_the_perfect_film": "O at 2.08, 2.11, 2.12, 2.18, 2.19 and 2.56 Å; nearest metal Zn at 3.07 Å", "moved_from_there_Å": 0.17, "spin_in_s,_p_and_d": {"r²SCAN": "0.004 0.002 0.000", "LAK": "0.004 0.001 0.000", "HSE06": "0.004 0.002 0.000"}, "isotropic_coupling_MHz": {"r²SCAN": 126, "LAK": 103, "HSE06": 110}, "principal_values_MHz": {"r²SCAN": [124, 124, 129], "LAK": [101, 101, 106], "HSE06": [108, 108, 113]}}], "ESR_pattern's_standard_deviation_mT": {"whole": {"r²SCAN": 383.8, "LAK": 418.9, "HSE06": 434.7}, "without_the_nucleus_that_adds_most": {"r²SCAN": 57.2, "LAK": 44.7, "HSE06": 54.0}}, "run_times": ["r²SCAN single point with spin, and hyperfine couplings, in VASP (167 atoms): 1,501 s on 16 vCPUs (Intel Xeon).", "LAK single point with spin, and hyperfine couplings, in VASP (167 atoms): 1,850 s on 16 vCPUs (Intel Xeon).", "HSE06 single point with spin, and hyperfine couplings, in VASP (167 atoms): 3,504 s on 32 vCPUs (Intel Xeon)."]}